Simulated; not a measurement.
{"reaction": "Ru(C6H6)(cod) → Ru(C6H6) + cod", "what": "Loss of cod from (benzene)(1,5-cyclooctadiene)ruthenium as a neutral molecule, in the gas", "ligands": {"C6H6": "benzene", "cod": "1,5-cyclooctadiene"}, "about": "Each species is calculated as one uncharged molecule in vacuum, in its lowest form found, whatever its form in a real solid, liquid or vapour. Molecules are chosen to fill series, and some have never been made.", "series": ["Loss of L from Ru(C6H6)L as a neutral molecule, in the gas"], "method": {"program": "The DFT code, in Gaussian basis sets, with all electrons and scalar relativity (X2C).", "structures": "Shapes, conformers and spins were searched with the learned potential OrbMol-v2. The lowest few of each spin were then relaxed in PBE0-D3(BJ), which also gave the harmonic vibrations. That used x2c-TZVPPall on C and H, and the energies' basis on other atoms.", "energies": "Single points on those structures, each with a search for lower electronic states, in x2c-TZVPPall (quadruple zeta from K on) with added diffuse functions, and with no counterpoise correction. Open shells are unrestricted, and so is a singlet where that lowers it. Each species has the spin that is lowest in ωB97M-V, which is the main method. ωB97M(2) is a double hybrid. Its second-order term can fail badly for a partly filled d shell, above all in the first row.", "CCSD(T)": "On restricted Hartree–Fock orbitals, in x2c-TZVPPall, plus MP2's change on going to x2c-QZVPPall with added diffuse functions. Hf to Hg instead have cc-pwCVTZ-PP and cc-pwCVQZ-PP, with core potentials. The valence is correlated, with any shells just under it, and the rest is frozen. It isn't extrapolated to a complete basis.", "thermal_terms": "An ideal gas at 1 bar, of rigid rotors with PBE0-D3(BJ)'s unscaled harmonic vibrations. The entropy of modes under about 100 cm⁻¹ is damped by Grimme's formula. Only one conformer counts, so entropies and free energies of floppy molecules are rough. All the methods share these terms, and the spin–orbit shift.", "charges_and_bond_orders": "Intrinsic charges and spin populations come from the DFT code's own form of intrinsic atomic orbitals, and bond orders are Wiberg–Mayer indices in similar orbitals.", "spin_orbit_coupling": "Its shift is that of self-consistent two-component PBE0, in a triple-zeta basis with spin–orbit core potentials on heavy atoms. A light degenerate radical has its first-order lowering instead, and a free F, Cl or Br atom has its hydride's shift plus that lowering (an atom's from the DFT code's built-in PBE atom)."}, "check_against_measurements": "This reaction counts as unchecked, as the check had too few cases like it. On 25 measured binding enthalpies of neutral ligands (mostly CO on transition metals, and amines and ethers on group 13), ωB97M-V is off by a mean of 13 kJ/mol (12%), and misses the marks that were set beforehand.", "check_of_the_search": "Of 139 random reactions that were searched again, with 2.5 times the effort and other random starts, 0 of 263 species and 2 of 32 saddles came out over 4 kJ/mol lower. The largest fall in a barrier was 41 kJ/mol (13%). The reaction enthalpies moved by a mean of 0.1 kJ/mol (0.04%). That leaves out 1 whose repeat hadn't ended.", "doubts": ["Some of these results are doubtful; see the notes after them."], "products_less_reactants": {"enthalpy_at_298_K_kJ_per_mol": {"ωB97M-V": 341.1, "PBE0-D3(BJ)": 353.0, "r²SCAN-D4": 373.6, "ωB97M(2)": 407.2, "CCSD(T)": 386.8}, "agreement": "The 5 values agree on its sign. They span 66 kJ/mol, or 19% of ωB97M-V's.", "its_parts_kJ_per_mol": {"ωB97M-V electronic energy": 346.0, "spin–orbit shift": -0.5, "PBE0-D3(BJ) zero-point energy": -7.8, "heating to 298 K": 3.4}, "PBE0-D3(BJ)_entropy_at_298_K_J_per_mol_K": 216, "ωB97M-V_Gibbs_energy_at_1_bar_kJ_per_mol": {"298 K": 277, "500 K": 232, "700 K": 189}, "D3(BJ)_dispersion's_part_of_PBE0's_value_kJ_per_mol": 30.3}, "the_broken_bond_in_PBE0-D3(BJ)": {"ligand": "cod", "binds": "by 4 of its 4 possible donor atoms", "distances_Å": {"Ru–C": [2.129, 2.129, 2.137, 2.137]}, "sum_of_those_bonds'_orders": 2.18, "ligand's_intrinsic_charge_e": -0.44, "ligand's_Bader_charge_e": -0.45, "electronic_energy_to_part_the_unrelaxed_fragments_kJ_per_mol": 516, "their_relaxation_afterwards_kJ_per_mol": {"the rest": -6, "the ligand": -150}}, "repeat_with_ωB97M-V's_structures": {"reaction": {"enthalpy_at_298_K_kJ_per_mol": {"ωB97M-V": 339.6, "PBE0-D3(BJ)": 351.1, "r²SCAN-D4": 372.5, "ωB97M(2)": 405.2}, "change_from_the_first_kJ_per_mol": {"ωB97M-V electronic energy": 0.3, "zero-point energy": -2.1}}}, "ceilings_on_the_rate": {"method": "A rough ceiling, as no path was searched: the equilibrium constant, times the rate at which the two products would rejoin if every collision of hard spheres 5 Å across did so, and at most kT/h. A barrier to rejoining, a change of spin or the need to line up makes the real rate lower, perhaps by powers of ten. It's the forward rate alone, in the high-pressure limit, so a small molecule at a reactor's pressure can be far slower, and a surface far faster. The rates aren't checked against measurements, and an error of 10 kJ/mol changes one 8-fold at 300 °C. The methods share their entropies, whose error can be tenfold too, and isn't in the spread.", "200 °C": {"log10_of_the_rate_per_s": {"ωB97M-V": -16.6, "PBE0-D3(BJ)": -17.9, "r²SCAN-D4": -20.2, "ωB97M(2)": -23.9, "CCSD(T)": -21.7}, "spread_across_methods_in_powers_of_ten": 7.3, "in_ωB97M-V": {"set_by": "the products' parting", "ΔH_kJ_per_mol": 339, "log10_of_the_prefactor_of_exp(−ΔH/RT)_per_s": 20.9}}, "300 °C": {"log10_of_the_rate_per_s": {"ωB97M-V": -10.1, "PBE0-D3(BJ)": -11.2, "r²SCAN-D4": -13.1, "ωB97M(2)": -16.1, "CCSD(T)": -14.3}, "spread_across_methods_in_powers_of_ten": 6.0, "in_ωB97M-V": {"set_by": "the products' parting", "ΔH_kJ_per_mol": 338, "log10_of_the_prefactor_of_exp(−ΔH/RT)_per_s": 20.7}}, "400 °C": {"log10_of_the_rate_per_s": {"ωB97M-V": -5.5, "PBE0-D3(BJ)": -6.5, "r²SCAN-D4": -8.0, "ωB97M(2)": -10.7, "CCSD(T)": -9.1}, "spread_across_methods_in_powers_of_ten": 5.1, "in_ωB97M-V": {"set_by": "the products' parting", "ΔH_kJ_per_mol": 337, "log10_of_the_prefactor_of_exp(−ΔH/RT)_per_s": 20.6}}}, "species": [{"species": "Ru(C6H6)(cod)", "name": "(benzene)(1,5-cyclooctadiene)ruthenium", "formula": "C14H18Ru", "spin": "singlet", "spins_tried": ["singlet", "triplet"], "starts_relaxed": {"by the learned potential": 38, "by DFT, until clearly higher": 3}, "in_PBE0-D3(BJ)": {"bonds_to_the_centre": [{"ligand": "C6H6", "count": 1, "binds": "by 6 of its 6 possible donor atoms", "distances_Å": {"Ru–C": [2.185, 2.185, 2.248, 2.248, 2.249, 2.249]}, "sum_of_those_bonds'_orders": 1.7, "ligand's_intrinsic_charge_e": -0.16}, {"ligand": "cod", "count": 1, "binds": "by 4 of its 4 possible donor atoms", "distances_Å": {"Ru–C": [2.129, 2.129, 2.137, 2.137]}, "sum_of_those_bonds'_orders": 2.18, "ligand's_intrinsic_charge_e": -0.44}], "angles_degrees": {"C6H6–Ru–cod": [180]}, "centre's_charge_e": {"intrinsic": 0.6, "Bader": 0.62}, "dipole_moment_D": 2.04, "highest_filled_level_eV": -5.37, "orbital_gap_eV": 4.85, "zero_point_energy_kJ_per_mol": 749.0, "entropy_at_298_K_J_per_mol_K": 454, "strongest_harmonic_infrared_bands_[cm⁻¹,km/mol]": [[898, 50], [2993, 162], [3055, 124], [3107, 65], [3130, 107]], "atoms_Å": "Ru 0.000 0.000 0.000; C 1.292 -0.095 -1.760; C 0.516 -1.283 -1.773; C -0.877 -1.188 -1.695; C -1.489 0.089 -1.596; C -0.721 1.277 -1.706; C 0.672 1.182 -1.791; H 2.372 -0.163 -1.753; H 1.001 -2.250 -1.801; H -1.484 -2.083 -1.646; H -2.561 0.157 -1.464; H -1.206 2.243 -1.680; H 1.280 2.076 -1.816; C 0.997 1.678 2.348; C -0.451 1.396 2.736; C -1.211 0.725 1.604; C -1.346 -0.683 1.501; C -0.715 -1.669 2.455; C 0.768 -1.386 2.670; C 1.390 -0.720 1.454; C 1.512 0.688 1.331; H 1.056 2.671 1.896; H 1.649 1.707 3.233; H -0.950 2.330 3.003; H -0.500 0.770 3.630; H -2.036 1.311 1.206; H -2.267 -1.045 1.048; H -1.259 -1.694 3.410; H -0.827 -2.665 2.017; H 1.296 -2.319 2.880; H 0.921 -0.757 3.550; H 2.163 -1.308 0.965; H 2.375 1.048 0.772"}}, {"species": "Ru(C6H6)", "name": "(benzene)ruthenium", "formula": "C6H6Ru", "spin": "triplet", "⟨S²⟩_in_ωB97M-V": 2.02, "spins_tried": ["singlet", "triplet", "quintet"], "electronic_energies_of_other_low_spins_over_this_one_kJ_per_mol": {"broken-symmetry singlet (a mixture of spins, with ⟨S²⟩ = 1.01 in ωB97M-V)": {"ωB97M-V": 30.3, "PBE0-D3(BJ)": 34.0, "r²SCAN-D4": 33.0, "ωB97M(2)": 29.0}}, "starts_relaxed": {"by the learned potential": 126, "by DFT, until clearly higher": 3}, "in_PBE0-D3(BJ)": {"bonds_to_the_centre": [{"ligand": "C6H6", "count": 1, "binds": "by 6 of its 6 possible donor atoms", "distances_Å": {"Ru–C": [2.221, 2.221, 2.221, 2.222, 2.223, 2.223]}, "sum_of_those_bonds'_orders": 2.18, "ligand's_intrinsic_charge_e": -0.4}], "centre's_charge_e": {"intrinsic": 0.4, "Bader": 0.35}, "centre's_intrinsic_spin_population": 1.85, "dipole_moment_D": 0.74, "highest_filled_level_eV": -4.81, "orbital_gap_eV": 3.15, "zero_point_energy_kJ_per_mol": 266.6, "entropy_at_298_K_J_per_mol_K": 322, "strongest_harmonic_infrared_bands_[cm⁻¹,km/mol]": [[617, 25], [823, 48], [850, 16], [1013, 29], [3210, 35]], "atoms_Å": "Ru 0.000 0.000 0.000; C 1.942 0.551 -0.931; C 0.893 1.108 -1.707; C -0.144 0.276 -2.199; C -0.133 -1.115 -1.916; C 0.916 -1.672 -1.140; C 1.954 -0.839 -0.647; H 2.734 1.187 -0.555; H 0.885 2.169 -1.923; H -0.945 0.701 -2.790; H -0.924 -1.750 -2.291; H 0.925 -2.732 -0.924; H 2.754 -1.264 -0.055"}}, {"species": "cod", "name": "1,5-cyclooctadiene", "formula": "C8H12", "smiles": "C1=C\\CC/C=C\\CC/1", "spin": "singlet"}], "notes_on_the_results": {"doubts": ["ωB97M-V's reaction energy is 46 kJ/mol below CCSD(T)'s 392 (both electronic), so the main value is unsure."]}, "run_times": ["search over shapes, conformers and spins, with the learned potential OrbMol-v2, 3 runs (13 to 33 atoms): 30 to 364 s each on 4 vCPUs (AMD EPYC).", "PBE0-D3(BJ) relaxations and vibrations, in the DFT code (33 atoms): 774 s on 16 vCPUs (AMD EPYC).", "single points in four functionals, with PBE0's charges and bond orders, in the DFT code, 2 runs (33 atoms): 472 to 1,710 s each on 16 vCPUs (AMD EPYC, Intel Xeon).", "PBE0-D3(BJ) relaxations and vibrations, in the DFT code, 2 runs (13 to 20 atoms): 44 to 578 s each on 8 vCPUs (AMD EPYC).", "single points in four functionals, with PBE0's charges and bond orders, in the DFT code, 5 runs (13 to 20 atoms): 51 to 769 s each on 8 vCPUs (AMD EPYC, Intel Xeon).", "PBE0 single points without and with spin–orbit coupling, in the DFT code (33 atoms): 43 s on 16 vCPUs (AMD EPYC).", "CCSD(T) in a triple-zeta basis, and MP2 in a quadruple-zeta one, in the DFT code (33 atoms): 138 s on one H200.", "PBE0 single points without and with spin–orbit coupling, in the DFT code (13 atoms): 83 s on 4 vCPUs (AMD EPYC).", "CCSD(T) in a triple-zeta basis, and MP2 in a quadruple-zeta one, in the DFT code, 2 runs (13 to 20 atoms): 336 to 1,125 s each on 16 vCPUs (AMD EPYC).", "PBE0 single points without and with spin–orbit coupling, in the DFT code (20 atoms): 7 s on 8 vCPUs (AMD EPYC).", "PBE0-D3(BJ) single points of the two unrelaxed fragments, in the DFT code (13 atoms): 17 s on 8 vCPUs (AMD EPYC).", "ωB97M-V relaxation and vibrations, in the DFT code (33 atoms): 439 s on 32 vCPUs (AMD EPYC).", "ωB97M-V relaxation and vibrations, in the DFT code (13 atoms): 372 s on 8 vCPUs (AMD EPYC).", "ωB97M-V relaxation and vibrations, in the DFT code (20 atoms): 77 s on 16 vCPUs (AMD EPYC)."]}